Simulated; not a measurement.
{"formula": "MnSn3Se4", "space_group": "Cmmm", "property": "Mössbauer parameters", "of": {"nucleus": "119Sn"}, "method": {"name": "r²SCAN+rVV10", "program": "dft", "known_error": "In our tests its isomer shifts missed 27 measured ones by 0.12 mm/s on average, and its splittings were typically a quarter off, and too large for tin(II)."}, "notes": ["The parameters are for atoms at rest. Velocities are for the γ ray of 23.87 keV. The splitting has the sign of eQVzz, for the excited level's tabulated quadrupole moment Q of −132 mb (Stone, IAEA, INDC(NDS)-0833, 2021). A site's number counts its element's sites in the structure's order.", "The hyperfine field rests on the calculated magnetic order, leaves out its orbital and dipolar parts, and isn't given as a value. At Sb in Pd₂MnSb it was 15% too large (Phys. Rev. C 13, OSTI 7362589).", "The isomer shift is against CaSnO₃ or SnO₂, from the density at the nucleus by a straight line that is fitted to the measured shifts of 27 sites. How well it ranks similar crystals hasn't been tested.", "Spin–orbit coupling is left out, which can move the gradients at and beside Sn. In our tests it moved some heavy elements' by next to nothing, and Bi's in Bi₂Se₃ by over half.", "The gradients are those of the magnetic state, whose order, uneven filling of the orbitals or slight distortion can give a site a gradient or an asymmetry that the structure's symmetry forbids.", "Where the asymmetry is near 1, the signs and Vzz's axis say little.", "A range runs over a site's atoms, which the magnetic state makes differ.", "The remaining notes are on the crystal's structure and ground state.", "The ground state's two gaps alone don't show whether spin–orbit coupling has inverted the bands.", "r²SCAN+rVV10 can give a metal moments that are too large, or that the real one lacks, and can choose the wrong order."], "caution": "The crystal's structure or ground state is in some doubt; see the notes after the results.", "structure": {"cell": {"a": 8.304, "b": 11.682, "c": 4.133}, "sites": [["Mn", "2a", 0, 0, 0], ["Sn", "2b", 0.5, 0, 0], ["Sn", "4f", 0.25, 0.25, 0.5], ["Se", "4h", 0.2286, 0, 0.5], ["Se", "4i", 0, 0.2377, 0]], "relaxed_in": "r²SCAN+rVV10", "starting_structure": "a calculated one from the Alexandria database"}, "values": {"sites": {"Sn1": {"isomer_shift_mm_per_s": 3.87, "quadrupole_splitting_mm_per_s": -0.03, "Vzz_1e21_V_per_m2": 0.32, "asymmetry": 0.48, "Vzz_axis": "at 67° to its shortest bond (to Se)", "contact_hyperfine_field_T": null}, "Sn2": {"isomer_shift_mm_per_s": 3.66, "quadrupole_splitting_mm_per_s": 0.04, "Vzz_1e21_V_per_m2": {"from": 0.39, "to": 0.4}, "asymmetry": {"from": 0.88, "to": 0.99}, "contact_hyperfine_field_T": null}}, "mean_isomer_shift_mm_per_s": 3.73}, "ground_state": {"method": "r²SCAN+rVV10", "program": "dft", "energy_above_hull_meV_per_atom": 79, "magnetic_order": "antiferromagnetic"}, "notes_on_the_results": {"notes": ["At Sn1 the calculation gives a contact hyperfine field of zero.", "At Sn2, a coarser mesh of k-points changes the quadrupole splitting by 0.01 mm/s.", "At Sn2 the asymmetry is so near 1 that the quadrupole splitting and Vzz have no sign.", "At Sn2 the calculation gives a contact hyperfine field of zero.", "By Löwdin's projections, Sn1's valence shell holds 1.94 s and 1.63 p electrons, of which the p orbital along the axis of Vzz holds 0.54 electrons, and the two across it 0.55 each on average; Sn2's valence shell holds 1.86 s and 1.81 p electrons, of which the p orbital along the axis of Vzz holds 0.60 electrons, and the two across it 0.61 each on average. These counts move charge from anions to cations, so they compare only between sites with like neighbours, and to about 0.03 electron. In our tests an imbalance of under 0.2 electron followed the gradient poorly. In a few test crystals an s electron was worth about +3.6 mm/s of shift, and a p electron −0.4.", "The remaining notes are on the crystal's structure and ground state.", "The ground state's bands, in r²SCAN+rVV10, touch or overlap only slightly, and that functional can close a real gap."]}, "run_times": {"this_property": ["r²SCAN+rVV10 single point with electric field gradients, 2 runs (16 atoms, spin-polarised): 87 s (216 k-points) and 3.0 min (512 k-points) on 16 vCPUs (AMD EPYC).", "r²SCAN+rVV10 single point (16 atoms, 216 k-points, spin-polarised): 1.9 min on 16 vCPUs (AMD EPYC).", "Together these used 1.7 vCPU-hours."]}}